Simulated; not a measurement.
{"formula": "NbPdGa", "space_group": "P6_3/mmc", "property": "relaxed structure and formation energy", "method": {"name": "r²SCAN", "program": "dft", "known_error": "On alloys and other crystals with few anions or none in our tests, it missed measured formation enthalpies by 0.05 eV per atom and volumes by 1.5% on average. Its competing phases and elements may have used any of our builds. Put on one zero, their energies agreed within 0.13 meV per atom in nine of ten, but about one magnetic run in fifty ended in another state."}, "notes": ["A learned potential took the relaxation's first steps, and DFT finished it. No distortion of lower symmetry was looked for, except any that an order of spins or orbitals brings, so the crystal may be unstable against one.", "The hull is built from a list of measured and predicted phases of these elements, in the same method. Most of those were relaxed by a learned potential and then loosely by DFT, which in a few left the potential's cell as it was.", "In our tests the cohesive energies of 22 transition metals missed by 0.4 eV per atom on average, and a compound carries its elements' errors in proportion.", "The states at the Fermi level are averaged over about 0.1 eV.", "The formation energy is relative to bcc Nb, fcc Pd (ferromagnetic in r²SCAN, unlike the real metal; the moments lower that metal by about 10 meV per Pd atom) and α-Ga.", "Our list of phases has no other structure of this formula, so none was compared."], "structure": {"cell": {"a": 4.44, "c": 5.502}, "sites": [["Nb", "2a", 0, 0, 0], ["Pd", "2c", "1/3", "2/3", 0.25], ["Ga", "2d", "1/3", "2/3", 0.75]], "relaxed_in": "r²SCAN", "before_relaxation": {"source": "a calculated one from the Alexandria database", "space_group": "P6_3/mmc", "cell": {"a": 4.49, "c": 5.505}, "sites": [["Nb", "2a", 0, 0, 0], ["Pd", "2c", "1/3", "2/3", 0.25], ["Ga", "2d", "1/3", "2/3", 0.75]]}}, "values": {"formation_energy_eV_per_atom": -0.454, "energy_above_hull_meV_per_atom": 72, "cohesive_energy_eV_per_atom": 4.91, "band_gap_eV": 0.0, "states_at_fermi_level_per_eV_per_atom": 0.59, "unenhanced_sommerfeld_coefficient_mJ_per_K2_per_mol_of_atoms": 1.4, "density_g_per_cm3": 9.51, "volume_Å3_per_atom": 15.66, "magnetic_order": "none", "dimensions_of_bonding": 3, "is_polar": false, "nearest_neighbours_Å": {"Pd–Ga": 2.56, "Nb–Nb": 2.75}, "neighbours": {"Nb": "2 Nb at 2.75 Å, 6 Pd at 2.91 Å and 6 Ga at 2.91 Å", "Pd": "5 Ga (3 at 2.56 and 2 at 2.75 Å) and 6 Nb at 2.91 Å", "Ga": "5 Pd (3 at 2.56 and 2 at 2.75 Å) and 6 Nb at 2.91 Å"}, "shortest_distances_of_other_pairs_Å": {"Pd–Pd": 3.76, "Ga–Ga": 3.76}, "lowest_mixture_of_other_formulas": [{"formula": "Nb3Ga2", "space_group": "P4/mbm", "share_of_atoms": 0.5, "formation_energy_eV_per_atom": -0.449, "structure_is_from": "the Materials Project"}, {"formula": "Pd2Ga", "space_group": "Pnma", "share_of_atoms": 0.4, "formation_energy_eV_per_atom": -0.645, "structure_is_from": "the Materials Project"}, {"formula": "NbPd2", "space_group": "Immm", "share_of_atoms": 0.1, "formation_energy_eV_per_atom": -0.436, "structure_is_from": "the Materials Project"}], "energy_above_that_mixture_meV_per_atom": 72}, "notes_on_the_results": {"notes": ["No lower state came from starting with parallel or opposed spins. The first, coarse run had moments, which died in the relaxation."]}, "run_times": {"relaxation_and_ground_state": ["The learned potential PET-MAD, first guess at the structure, which DFT may not use (6 atoms): 11 s on 4 vCPUs (AMD EPYC).", "r²SCAN single point, 11 runs: from 6 s (6 atoms, 448 k-points, light settings) to 40 s (12 atoms, 224 k-points, spin-polarised, light settings) on 4 vCPUs, summing to 3.1 min.", "r²SCAN single point (12 atoms, 256 k-points, spin-polarised, light settings): 27 s on 16 vCPUs (Intel Xeon).", "r²SCAN relaxation, 2 runs (6 atoms, 567 k-points, spin-polarised, 5 steps): 8 s each on 16 vCPUs (AMD EPYC).", "r²SCAN relaxation (6 atoms, 1,089 k-points, 6 steps): 25 s on 4 vCPUs (Intel Xeon).", "r²SCAN single point with band energies (6 atoms, 567 k-points, bands at 201 k-points): 13 s on 4 vCPUs (AMD EPYC).", "Together these used 27 vCPU-minutes."]}}